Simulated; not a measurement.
{"step": "Hf(CH3O)(MeCp)2* → Hf(CH3O)(MeCp)* + (MeCp)*", "abbreviations": {"MeCp": "methylcyclopentadienyl, C6H7"}, "face": "HfN(100)", "about": "Part of a network of reactions for the thermal atomic layer deposition of HfN on itself. The slab was cut from the crystal at rev-vdW-DF2's lattice (a = 4.529 Å), and is 6.9 Å thick, with its lowest 50% of atoms held and Hf and N outermost. In rev-vdW-DF2 it had the lowest surface energy of 6 endings with the film's own formula, of 6 low-index faces that aren't polar, each in its smallest cell. In rev-vdW-DF2's tests of this slab with Cl, CO and an adatom, a finer k-mesh than the energies' moved an energy of adsorption by up to 0.02 eV (1.1%), a wider cell (where the site was the same) by 0.01 eV (0.6%), and more held layers by 0.07 eV (3.0%), where the percentages are of those energies' mean size. Its low work function can bring the program's warning of density in the vacuum, but 7.5 Å more vacuum moved the energies of NH₃, NH₂ and Br by at most 0.001 eV (0.1% of their binding). Vibrations are taken on a rigid slab, so by the reduced mass the stretch of a bond to one of its N, other than H's, can be a quarter or more too low.", "method": "Plane-wave PAW DFT in our DFT code. rev-vdW-DF2 made the structures and vibrations, from starts that learned potentials proposed, and r²SCAN+rVV10, optB88-vdW and RPBE are single points on those structures. optB88-vdW is close kin to rev-vdW-DF2, so their agreement shows little, and RPBE has no dispersion, so it binds large fragments too weakly. A star marks what is adsorbed. Each fragment is alone in its cell on a clean face, where a film that grows is crowded and rough. Energies are electronic, with no zero-point energy unless they say so. The slab is Hf60N60, with its lowest 60 atoms held, in a cell of 1.54 nm² by 27.5 Å, with a dipole correction. Its k-mesh is 2×2 shifted for structures and 3×3 shifted for energies, which are extrapolated from a Gaussian smearing of 0.2 eV. Each energy had a search for lower electronic states. rev-vdW-DF2's also tested for a magnet, and the other methods have spin only where it found one. Wavenumbers are with the slab held still, so by the reduced mass the stretch of a bond to one of its atoms is too low, by up to about half where that atom is much the lighter. Reactants and products are each at their lowest found, and apart, from runs that aren't among those timed here. Atoms count as bonded within 1.22 times the sum of their covalent radii plus 0.1 Å, and hollows of different stacking aren't told apart.", "search": "The learned potential PET-MAD began 32 scans, and refined the lowest, which it also tried at 24 other places. Another learned potential climbed from 32 copies of the lowest tops. DFT tried 4 of the lowest paths, and a lower one may exist. Moves between sites and conformers are taken to be faster than the step. One calculator jumped between all these structures, which is the likely cause of any warning on its trajectory's energy.", "known_errors": ["Against 15 barriers of small molecules on Ru, Rh, Ir and NiAl, derived from measurements (three are those of functionals that match molecular beams, one of them RPBE), the mean absolute error was 0.41 eV (46% of the mean size) in rev-vdW-DF2, 0.50 (55%) in r²SCAN+rVV10, 0.35 (39%) in optB88-vdW and 0.16 (18%) in RPBE. On average rev-vdW-DF2 put the 7 from the gas 0.56 eV (77%) too low, the 5 splittings on the surface 0.29 eV (31%) too low and the 3 recombinations 0.28 eV (22%) too high. In rev-vdW-DF2, 29 differences between them of over 0.2 eV (0.87 on average) were 58% off, and 86% had the right sign. So rev-vdW-DF2 missed our pass mark (0.2 eV and 25%, with differences under 50% off and 85% right in sign). RPBE met it. Trends between faces are barely tested. No measured case had a halogen, a precursor or a large ligand, or was on Mo or a silicide.", "In all 26 whole reactions that were checked against tabulated enthalpies (of metal halides, carbonyls and RuO₄), all four methods put the way from the gaseous precursor to the film too far uphill, by a mean 1.6 to 1.9 eV a molecule (47% to 57% of the mean size). Their spread doesn't show this error, and how it's shared among the steps is unknown.", "A random 162 steps were searched again on PET-MAD alone, about three times as hard and from another seed. In rev-vdW-DF2 its top was over 0.1 eV lower (about 14% of a typical barrier) in 24, and that much higher in 11. Only 10 of the lower ones were converged saddles that lead to the products, and those were at most 0.5 eV lower.", "As a test of the program alone, VASP made r²SCAN+rVV10 single points on the same structures for 1099 steps of smaller fragments without spin. Its barriers differed from our DFT code's by a mean 0.004 eV (0.6% of their mean size), and by at most 0.03."], "outcome": "On the lowest proposed path DFT couldn't converge this step's saddle, so the barrier is only an estimate, which may be too high or too low. The top is no stationary point: DFT relaxed it with its reacting coordinates held where PET-MAD's path was highest, and with springs on any other bond within the adsorbate that was about to part. ", "reaction_energy_eV": {"r²SCAN+rVV10": -0.55, "optB88-vdW": -0.59, "RPBE": -0.69, "signs": "agree"}, "in_rev-vdW-DF2": {"apart": {"Hf(CH3O)(MeCp)2*": "Hf to 4 Hf and 1 N; C to 1 Hf (×2); H to 1 Hf (×2); O to 1 Hf", "Hf(CH3O)(MeCp)*": "Hf to 4 Hf and 1 N; O to 1 Hf", "(MeCp)*": "C to 1 Hf (×2)"}, "at_the_top": {"bonds_to_the_slab_Å": {"Hf1–N(s)": [2.13], "Hf1–Hf(s)": [3.1, 3.14, 3.15, 3.17], "C13–Hf(s)": [2.49], "C20–Hf(s)": [2.73], "O32–Hf(s)": [2.16]}, "own_bonds_Å": {"C2–C6": 1.5, "C6–C7": 1.41, "C7–C9": 1.43, "C9–C11": 1.4, "C6–C13": 1.44, "C11–C13": 1.44, "Hf1–C19": 2.48, "C15–C19": 1.5, "Hf1–C20": 2.44, "C19–C20": 1.45, "Hf1–C22": 2.49, "C20–C22": 1.44, "Hf1–C24": 2.54, "C22–C24": 1.42, "Hf1–C26": 2.54, "C19–C26": 1.42, "C24–C26": 1.42, "Hf1–O32": 2.12, "C28–O32": 1.41}, "bader_charge_e": -0.85, "bader_charges_e": {"Hf1": 1.38, "C2": 0.02, "C6": -0.08, "C7": -0.1, "C9": -0.08, "C11": -0.13, "C13": -0.28, "C15": 0.03, "C19": -0.14, "C20": -0.33, "C22": -0.16, "C24": -0.15, "C26": -0.16, "C28": 0.51, "O32": -1.23}, "work_function_eV": {"clean": 2.87, "with_it": 2.96}, "d_band_centre_of_the_bonded_atoms_when_clean_eV": 1.44, "largest_move_of_a_slab_atom_Å": 0.16, "wavenumbers_cm-1": "49 53 58 72 83 90 99 108 115 121 137 145 150 161 177 186 197 227 234 253 262 293 307 329 335 340 387 576 582 593 599 615 629 661 726 733 752 760 794 810 826 855 885 905 910 947 959 976 989 994 1006 1020 1031 1043 1051 1052 1126 1147 1184 1192 1210 1219 1306 1321 1340 1346 1360 1369 1379 1381 1409 1425 1427 1432 1433 1434 1438 1451 1469 2861 2884 2895 2918 2933 2939 2942 2944 2964 3006 3048 3054 3106 3110 3121 3126 3141"}}, "notes": ["Whatever has over nine atoms other than H is in a wider cell than the rest. Each energy is taken against its own cell's clean slab.", "Another path has a saddle in rev-vdW-DF2, at +0.97 eV from this top."], "run_times": ["a search for a fragment's poses with the learned potential PET-MAD (152 atoms): 2,081 s on 16 vCPUs (Intel Xeon).", "a search for a step's saddles with the learned potential PET-MAD (152 atoms): 3,479 s on 16 vCPUs (Intel Xeon).", "a run of our DFT code that needed more memory, 8 runs (120 to 152 atoms): 345 to 18,151 s each on 16 vCPUs (AMD EPYC, Intel Xeon).", "rev-vdW-DF2 search for a saddle and its ends in our DFT code, with the learned potential PET-MAD choosing the steps (152 atoms): 13,831 s on 32 vCPUs (Intel Xeon).", "rev-vdW-DF2 relaxation of a slab in our DFT code (120 atoms): 125 s on 16 vCPUs (AMD EPYC).", "rev-vdW-DF2 single point on a slab in our DFT code, with a search for lower electronic states, 2 runs (120 to 152 atoms): 839 to 1,102 s each on 32 vCPUs (Intel Xeon).", "r²SCAN+rVV10 single point on a slab in our DFT code, with a search for lower electronic states, 2 runs (120 to 152 atoms): 632 to 994 s each on 16 vCPUs (AMD EPYC, Intel Xeon).", "optB88-vdW single point on a slab in our DFT code, with a search for lower electronic states, 2 runs (120 to 152 atoms): 323 to 355 s each on 16 vCPUs (Intel Xeon).", "RPBE single point on a slab in our DFT code, with a search for lower electronic states, 2 runs (120 to 152 atoms): 163 to 226 s each on 16 vCPUs (Intel Xeon).", "rev-vdW-DF2 single point on a slab in our DFT code, with a search for lower electronic states (120 atoms): 122 s on 16 vCPUs (AMD EPYC).", "searches for saddles and their ends with a learned potential, and not DFT (152 atoms): 19 s on one shared H100.", "rev-vdW-DF2 search for a saddle and its ends in our DFT code, with the learned potential PET-MAD choosing the steps (152 atoms): 3,360 s on 16 vCPUs (Intel Xeon).", "rev-vdW-DF2 force constants of an adsorbate by finite differences in our DFT code, 6 runs (152 atoms): 1,352 to 2,042 s each on 32 vCPUs (AMD EPYC)."]}